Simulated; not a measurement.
{"formula": "Cs2WBrF6", "space_group": "C2/m", "property": "Bader charges", "method": {"name": "r²SCAN+U (U = 3 eV on W), with Bader's analysis of the density", "program": "our DFT code", "known_error": "In our tests on over 100 crystals, our DFT code's and VASP's mean charges of an element differed by 0.01 e in the median, and by about 0.3 e at most, in perchlorates, where our DFT code's match a calculation with all the electrons."}, "notes": ["A Bader charge is not an oxidation state: in a salt it's usually smaller, and in an alloy it also counts how the atoms share the space.", "Our own script averages the atoms' charges, and gives any maximum of the density on a bond between two like atoms of a non-metal or metalloid to those atoms.", "The values leave out spin–orbit coupling.", "The remaining notes are on the crystal's structure and ground state.", "The gap in r²SCAN+U may be too narrow, but a U on Mo or W can also open a gap in a crystal that is really a metal.", "The magnetic orders were compared without spin–orbit coupling, which is strong on W, and can change which is lowest.", "r²SCAN+U can choose the wrong magnetic order, or give one to a crystal that really has none.", "A U can give moments to a compound with one d electron that really has none, as it does the metal SrVO₃, and VO₂, whose ions really pair."], "caution": "The crystal's structure or ground state is in some doubt; see the notes after the results.", "values": {"mean_charges_e": {"Cs": 0.91, "W": 3.18, "Br": -0.82, "F": -0.7}, "mean_basin_volumes_Å3": {"Cs": 37.5, "W": 9.4, "Br": 47.3, "F": 16.6}}, "structure": {"cell": {"a": 10.917, "b": 5.658, "c": 8.205, "beta": 112.33}, "sites": [["Cs", "4i", 0.2245, 0, 0.6851], ["W", "2a", 0, 0, 0], ["Br", "2d", 0, 0.5, 0.5], ["F", "4i", 0.1115, 0, 0.248], ["F", "8j", 0.1108, 0.2287, 0.9591]], "relaxed_in": "r²SCAN+U (U = 3 eV on W)", "starting_structure": "a calculated one from the Alexandria database"}, "ground_state": {"method": "r²SCAN+U", "program": "our DFT code", "energy_above_hull_meV_per_atom": 25, "magnetic_order": "ferromagnetic", "kind_of_order_is_decided_in_this_method": false}, "notes_on_the_results": {"notes": ["The remaining notes are on the crystal's structure and ground state.", "The crystal's relaxation began in space group P-1 with 10 atoms in the primitive cell, and ended within 0.03 Å of the higher symmetry of space group C2/m.", "The magnetic order is undecided, since the lowest states are too close to rank with confidence."]}, "run_times": {"this_property": ["Our DFT code, r²SCAN+U single point with Bader charges (10 atoms, 168 k-points, spin-polarised): 46 s on 16 vCPUs (Intel Xeon)."]}}